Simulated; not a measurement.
{"fragment": "SiH2CH3", "formula": "SiCH5", "covered_by": "Ir*, 30 in the cell, or 19.1 a nm²", "face": "IrSi(011)", "about": "Part of a network of reactions for the thermal atomic layer deposition of IrSi on itself. The slab was cut from the crystal at rev-vdW-DF2's lattice (a = 5.556, b = 3.295, c = 6.265 Å), and is 7.4 Å thick, with its lowest 50% of atoms held and Si outermost. In rev-vdW-DF2 it had the lowest surface energy, by only 1 to 3%, of 38 endings of 9 low-index faces that aren't polar, each in its smallest cell, at chemical potentials midway between those of the film's equilibria with its two neighbouring solids. In rev-vdW-DF2's tests of this slab with Cl, CO and an adatom, a finer k-mesh than the energies' moved an energy of adsorption by up to 0.03 eV (1.6%), and more held layers by 0.07 eV (4.1%), where the percentages are of those energies' mean size.", "method": "Plane-wave PAW DFT in our DFT code. rev-vdW-DF2 made the structures and vibrations, from starts that learned potentials proposed, and r²SCAN+rVV10, optB88-vdW and RPBE are single points on those structures. optB88-vdW is close kin to rev-vdW-DF2, so their agreement shows little. RPBE has no dispersion, so it binds large fragments too weakly, to the slab and to each other. A star marks what is adsorbed. Energies are electronic, with no zero-point energy unless they say so. PET-MAD ran with D3 dispersion. The slab is Ir48Si48, with its lowest 48 atoms held, in a cell of 1.57 nm² by 27.5 Å, with a dipole correction. Its k-mesh is 2×2 shifted for structures and 2×2 shifted for energies, which are extrapolated from a Gaussian smearing of 0.2 eV. Each energy had a search for lower electronic states. rev-vdW-DF2's also tested for a magnet, and the other methods have spin only where it found one. In a bond or a structure the slab's atoms are marked (s) and the layer's (l), and z is from the slab's highest atom under the layer alone. Atoms count as bonded within 1.22 times the sum of their covalent radii plus 0.1 Å, and hollows of different stacking aren't told apart. Wavenumbers are with the slab held still, so by the reduced mass the stretch of a bond to one of its atoms is too low, by up to about half where that atom is much the lighter. The layer is held still too, so the stretch of a heavy atom's bond to one of its light atoms can be several times too low. The layer serves as the surface. Its atoms stay near their places in the lowest arrangement found in which all touch the slab, and none of the slab's moves by over about 1.8 Å. Each energy is taken against that layer alone. Whatever the equation names is added to the whole layer. Whether such a layer would form, or last at a process's temperature, isn't tested here.", "the_layer_alone_in_rev-vdW-DF2": {"copies_by_their_bonds": {"Ir to 1 Si": 10, "Ir to 1 Ir and 2 Si": 6, "no bond to the slab": 4, "Ir to 1 Ir": 2, "Ir to 1 Ir and 1 Si": 2, "Ir to 2 Ir and 1 Si": 2, "Ir to 4 Ir and 2 Si": 2, "Ir to 4 Ir and 3 Si": 2}, "contacts_of_bonding_length_between_copies": {"Ir–Ir": 92}}, "known_errors": ["Against 9 binding energies of H, O and small molecules on Ru, Rh and Ir, derived from measurements, the mean absolute error was 0.33 eV (29% of the mean size) in rev-vdW-DF2, 0.49 (43%) in r²SCAN+rVV10, 0.33 (29%) in optB88-vdW and 0.29 (25%) in RPBE. In rev-vdW-DF2, all of them were too strong. RPBE's error is mostly that of NH₃ and two alkanes, which it binds too weakly or not at all. In rev-vdW-DF2, 7 differences between them of over 0.2 eV (0.61 on average) were 25% off, and 100% had the right sign. So rev-vdW-DF2 missed our pass mark (0.2 eV and 25%, with differences under 50% off and 85% right in sign). Trends between faces are barely tested. No measured case had a halogen, a precursor or a large ligand, or was on Mo or a compound.", "That check is of clean faces. Among spectators only two values were checked, water's binding among O on Ru and CO's barrier to burning among O on Rh (with 0.44 of a layer, against the measured 0.5), and the mean absolute error was 0.18 eV (20% of the mean size) in rev-vdW-DF2, 0.33 (37%) in r²SCAN+rVV10, 0.18 (21%) in optB88-vdW and 0.27 (30%) in RPBE. These are too few for a pass.", "A lower arrangement may exist. A fragment that is no step's reactant has seldom had such a start.", "Of 161 random states and tops on covered faces, a search twice as long from another seed found one lower by over 0.1 eV for 29 (18%), by 1.12 eV at most, and only a higher one for 25. It found one for 1 of the 2 that had none.", "In 14 random cases with no spin in the narrower cells, VASP's r²SCAN+rVV10 gave the saddles' heights over their two ends within 0.008 eV of this program's on average (1.0% of their mean size), and 0.04 eV at worst."], "search": "The learned potential PET-MAD relaxed 40 starts, and then 16 changes to the lowest. Another learned potential relaxed the lowest again, with more starts. DFT relaxed 6 of the proposed structures.", "reaction": "CH4(g) + SiH4(g) → SiH2CH3* + 1.5 H2(g)", "its_energy_eV": {"covered": {"rev-vdW-DF2": -1.28, "r²SCAN+rVV10": -1.39, "optB88-vdW": -1.37, "RPBE": -0.52, "range": "0.87 eV, 76% of their mean size (0.11 eV without RPBE)", "signs": "agree"}, "clean": {"rev-vdW-DF2": -1.34, "r²SCAN+rVV10": -1.58, "optB88-vdW": -1.2, "RPBE": -0.58}}, "rise_from_the_clean_face_eV": {"rev-vdW-DF2": 0.05, "r²SCAN+rVV10": 0.19, "optB88-vdW": -0.17, "RPBE": 0.06, "range": "0.36 eV, 306% of their mean size (0.36 eV without RPBE)", "signs": "differ"}, "in_rev-vdW-DF2": {"bonded": "Si to 1 Ir", "bonded_on_the_clean_face": "Si to 2 Ir; H to 1 Ir", "bonds_to_the_slab_Å": {"Si5–Ir(l)": [2.37]}, "own_bonds_Å": {"C1–H2": 1.11, "C1–H3": 1.1, "C1–H4": 1.1, "C1–Si5": 1.89, "Si5–H6": 1.5, "Si5–H7": 1.5}, "bader_charge_e": 0.52, "bader_charges_e": {"C1": -0.7, "H2": -0.01, "H3": 0.02, "H4": 0.03, "Si5": 2.48, "H6": -0.65, "H7": -0.65}, "work_function_eV": {"the_layer_alone": 5.57, "with_it": 5.46}, "wavenumbers_cm-1": "38 53 61 157 212 304 419 594 647 671 825 851 905 1211 1382 1388 2103 2107 2861 2964 3014", "structure_Å": "C1 0.00 0.00 4.82; H2 -1.02 0.22 4.44; H3 0.69 0.77 4.44; H4 -0.04 0.08 5.92; Si5 0.53 -1.75 4.33; H6 1.83 -2.05 5.01; H7 -0.49 -2.70 4.87; Ir(l) 0.72 -2.09 2.00"}, "doubts": ["Some of these results are doubtful; see the notes after them."], "notes_on_the_results": {"doubts": ["In rev-vdW-DF2 4 of 6 starts of SiH2CH3* didn't stay as they were. The lowest of those became SiHCH3* + H*, 0.71 eV below the given state, which may be short-lived."]}, "run_times": ["a search for a fragment's layers with the learned potential PET-MAD (132 atoms): 4,849 s on 16 vCPUs (AMD EPYC).", "anneals by molecular dynamics, and relaxations with a learned potential, and not DFT (126 atoms): 136 s on one shared H100.", "relaxations with a learned potential, and not DFT, 2 runs (126 to 133 atoms): 2 to 9 s each on one shared H100.", "rev-vdW-DF2 relaxation of a slab in our DFT code, 11 runs (126 to 133 atoms): 438 to 1,120 s each on 16 vCPUs (AMD EPYC, Intel Xeon).", "rev-vdW-DF2 single point on a slab in our DFT code, with a search for lower electronic states, 4 runs (126 to 133 atoms): 56 to 1,202 s each on 16 vCPUs (AMD EPYC, Intel Xeon).", "a search for a fragment's poses with the learned potential PET-MAD (133 atoms): 328 s on 16 vCPUs (AMD EPYC).", "r²SCAN+rVV10 single point on a slab in our DFT code, with a search for lower electronic states, 2 runs (126 to 133 atoms): 240 to 839 s each on 16 vCPUs (AMD EPYC, Intel Xeon).", "optB88-vdW single point on a slab in our DFT code, with a search for lower electronic states, 2 runs (126 to 133 atoms): 52 to 63 s each on 16 vCPUs (AMD EPYC).", "RPBE single point on a slab in our DFT code, with a search for lower electronic states, 2 runs (126 to 133 atoms): 72 to 150 s each on 16 vCPUs (AMD EPYC, Intel Xeon).", "rev-vdW-DF2 force constants of an adsorbate by finite differences in our DFT code, 2 runs (133 atoms): 439 to 750 s each on 16 vCPUs (AMD EPYC)."]}